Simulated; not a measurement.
{"formula": "Na2UPuTe4", "space_group": "P2/m", "property": "electric field gradients and quadrupole couplings", "method": {"name": "r²SCAN+rVV10", "program": "dft", "known_error": "In our tests on 74 crystals, none a known magnet or with a U, 83 quadrupole couplings lay typically 10% from the measured ones, but small ones can be far off, and in four salts with nearly degenerate d orbitals Fe's Mössbauer splittings were mostly 1.6 to 3 times too large."}, "notes": ["Spin–orbit coupling is left out, which can move the gradients at and beside U, Pu and Te. In our tests it moved some heavy elements' by next to nothing, and Bi's in Bi₂Se₃ by over half.", "The gradients are those of the magnetic state, whose order, uneven filling of the orbitals or slight distortion can give a site a gradient or an asymmetry that the structure's symmetry forbids. An NQR line leaves out the hyperfine field of that order, which would split it.", "The remaining notes are on the crystal's structure and ground state.", "A partly filled 5f shell has several states in r²SCAN, and a calculation can end in one that is up to 0.1 eV per atom above the lowest, with another gap and another ranking of the magnetic orders. In our tests, r²SCAN's volumes for metals with moments on uranium, plutonium or americium ran from 6% too small to 15% too large.", "The ground state's moments on uranium and plutonium are the spins alone, without the orbital moments that spin–orbit coupling brings. The real moments on uranium and plutonium, and their order, may be quite different, and in many such metals they vanish.", "r²SCAN+rVV10 can give a metal moments that are too large, or that the real one lacks, and can choose the wrong order."], "caution": "Some of these results are doubtful; see the notes after them.", "structure": {"cell": {"a": 7.806, "b": 4.493, "c": 7.864, "beta": 109.35}, "sites": [["Na", "1a", 0, 0, 0], ["Na", "1e", 0.5, 0.5, 0], ["U", "1f", 0, 0.5, 0.5], ["Pu", "1g", 0.5, 0, 0.5], ["Te", "2m", 0.246, 0, 0.7418], ["Te", "2n", 0.253, 0.5, 0.259]], "relaxed_in": "r²SCAN+rVV10", "starting_structure": "a calculated one from the Alexandria database"}, "values": {"sites": null}, "ground_state": {"method": "r²SCAN+rVV10", "program": "dft", "energy_above_hull_meV_per_atom": 0, "magnetic_order": "ferromagnetic", "kind_of_order_is_decided_in_this_method": false}, "notes_on_the_results": {"notes": ["The gradients are for atoms at rest. Vzz is the tensor's principal value of largest size, in 10²¹ V/m², and η its asymmetry. C_Q is the size of eQVzz/h, for ²³Na, which has spin 3/2 and Q = +104 mb (Stone, IAEA, INDC(NDS)-0833, 2021). A site's number counts its element's sites in the structure's order. None is given as a value, since a gradient at Na didn't settle.", "The gradient at Na1 didn't settle, since its Vzz of about −0.04 changes by 0.05 on a coarser mesh of k-points.", "At Na2, Vzz = −0.047 along c and η = 0.40, so ²³Na has C_Q = 0.119 MHz and its NQR line at 0.061 MHz. A coarser mesh of k-points changes it by 11%.", "Vzz at other sites: U +1.52, Pu −6.65 (with η = 0.83, so of unsure sign), Te1 +1.14, Te2 −1.02. Vzz at U and Pu is unsure, since the f shell may be partly filled, and this calculation can't be relied on for which of its orbitals are filled. Vzz at Te is unsure, since it changes much with the k-points.", "At another element's site that isn't called unsure, a coarser mesh of k-points may change the gradient by up to a quarter, or by 0.04 × 10²¹ V/m² where it is small.", "The remaining notes are on the crystal's structure and ground state.", "The magnetic order is undecided, since the states that were compared may fill their orbitals differently.", "DFT can miss strong correlation in the 5f bands of uranium and plutonium, so the real states at the Fermi level may be quite different."]}, "run_times": {"this_property": ["r²SCAN+rVV10 single point with electric field gradients, with its SCF unconverged, 2 runs (8 atoms, 1,458 k-points, spin-polarised): 5.8 to 27 min each on 16 vCPUs.", "r²SCAN+rVV10 single point with electric field gradients (8 atoms, 1,458 k-points, spin-polarised): 38 min on 32 vCPUs (Intel Xeon).", "r²SCAN+rVV10 single point with electric field gradients (8 atoms, 686 k-points, spin-polarised): 19 min on 16 vCPUs (AMD EPYC).", "Together these used 34 vCPU-hours."]}}